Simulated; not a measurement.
{"property": "capture of carriers at a defect's level", "host": "monoclinic HfO₂", "formula": "HfO2", "space_group": "P2_1/c", "defect": "Lu on a site of Hf next to Sc on a site of Hf", "symbol": "Lu_Hf–Sc_Hf", "level": "(+2/+1)", "series": ["Capture at the levels of Lu_Hf–Sc_Hf in monoclinic HfO₂", "Capture at the (+2/+1) level of Lu_Hf in monoclinic HfO₂, alone and with a neighbouring defect", "Capture at the (+2/+1) level of Sc_Hf in monoclinic HfO₂, alone and with a neighbouring defect"], "method": "Every value is calculated by DFT, and not measured, in our plane-wave PAW DFT code. Each is under its method's name: the screened hybrid HSE06; DD-r²SCAN, which is r²SCAN with a share of 1/ε∞ = 0.22 of unscreened exact exchange; the middle-range hybrid HISS; or plain r²SCAN, whose gap is too narrow. The cell has 144 sites, on r²SCAN's lattice, with one mean-value k-point and smooth cutoffs centred on 510 eV (HSE06 and HISS) and 540 eV (DD-r²SCAN and r²SCAN). Each charge's start came from a search of many sites, shapes and spins in r²SCAN and HSE06, on an earlier build. HSE06 relaxed those starts. To find two states that a downhill path joins, one charge's structure is then given the other charge and relaxed. Each method relaxed both states at those spins, and followed each along the line through the minima, with closed shells kept unpolarised. Lower electronic states were searched for at both minima's structures, and not at the other points. The points take a looser SCF tolerance than the default, which moved a test's energy by under 0.2 meV. Where the carrier leaves its orbital on the defect, the difference of the two curves is extended as a straight line. Levels have Kumagai and Oba's correction (Phys. Rev. B 89, 195205), and count from that method's own band edges. The ions beyond the cell are added, as a second vibration that a point charge displaces, to the relaxation energies, Huang–Rhys factors, light, barriers and cross-sections. Cross-sections follow Alkauskas, Yan and Van de Walle (Phys. Rev. B 90, 075202), on each method's anharmonic curves. All take HSE06's electron–phonon coupling with the bands within 26 meV of the edge, uncorrected for the cell's charge, and a point charge's Sommerfeld factor at HSE06's harmonic mean mass. That analysis is by our own code. There is no spin–orbit coupling, dispersion term, vibrational entropy or narrowing of the gap by vibrations.", "lab_check": {"result": "This kind missed most of the marks that were set before it was compared with measurements. Only its levels passed. The figures are HSE06's, mostly for Si, Ge and GaN, and no gate oxide or silicon nitride was checked.", "levels": "Passed in HSE06 and DD-r²SCAN, and missed in the other two. 55 of 57 were found, and missed by 0.13 eV on average (10% of the gap), and by up to 0.67. DD-r²SCAN's missed by 0.13, HISS's by 0.18 and r²SCAN's by 0.28. Differences within a host missed by 0.14 eV, which is 90% of their mean size, though those over 0.2 eV had the right sign in 93% of pairs. The only three in oxides (Ga₂O₃ and ZnO) were all about 0.4 eV too shallow (34 to 71% of their depth). HSE06's gaps of GaN and AlN are 8% too narrow, and the other hybrids' 5 to 16% too wide. Oxides' gaps may be further off.", "relaxation_energies": "Missed. 20 were too large by 0.17 eV on average (53% of the measured mean), as an offset and not a factor, and the other hybrids' were larger still. In GaN about 0.07 eV of that comes from how the measured ones are defined. Changes within a host were good to 28%, and those over 0.1 eV had the right sign in 96% of pairs. Ten phonon energies were 37% too low, largely as they leave out the ions beyond the cell.", "light": "Missed. All 16 energies were too low, by 0.45 eV on average (17%; DD-r²SCAN's missed by 12% and HISS's by 11%) and by up to 1.3 in ZnO, though changes over 0.2 eV within a host all had the right sign. Ten widths in GaN were within 11% on average, but their order was unreliable.", "cross_sections": "Missed badly. 30 of 44 got a value. The 16 that release under three times their relaxation energy were off by a median factor of 10, and by up to 10⁵. The other 14 were off by a median factor of about 6,000, and by up to 10¹⁰ or more, nearly all too low, as were all 7 at attractive centres.", "barriers": "Missed. The cross-sections' own had a value for only 11, which missed by 0.02 eV on average, or as much as their size. Of the 16 classical barriers on the curves, 8 were under 0.1 eV, and the rest were 0.12 to 2.3 eV. So a high barrier or a small cross-section here doesn't show that the real capture is slow."}, "known_error": "A random sample, of 69 levels of 25 defects, was repeated in HSE06 in a cell about twice as large, at one k-point. In gaps over 2 eV the levels moved by 0.3% of the gap on average, the relaxation energies by 1.5% of their mean and the barriers by 5% of theirs. In narrower gaps those were 1.3%, 7% and 27%, the last mostly in a few cases. Cross-sections typically moved under twofold, but at worst by over 10⁵ (in Ge). By the later, fuller set of those repeats, about one in nine distances between the minima, and one in seven Huang–Rhys factors, moved by 10% or more. Searching 26 crossings in all coordinates changed their barriers by about 20% of their mean, and lowered 5 by over 0.1 eV. In a small cell, VASP's HSE06 repeated 172 sums of the two relaxation energies to 0.3% of their mean in the wider gaps, and to 0.5% in the narrower. In one more it ended in another electronic state, and was 55% higher. A barrier that rests on an extended curve is rough. Searching 61 defects again, with three times the random moves, found a lower state at 7 of their 183 stable charges (4%).", "definitions": "Q is the mass-weighted distance along the straight line from the higher charge's minimum (x = 0) to the lower's (x = 1). A charge's relaxation energy is its energy at the other's structure above its own minimum. Its phonon energy is from the cell's curvature along Q about that minimum, and its Huang–Rhys factor counts the phonons in its relaxation. A barrier on the curves is the least classical energy at which the two states meet, with the carrier at its band's edge. Tunnelling or a crossing off the line can make a real activation energy far lower, and a repulsive centre's field adds to it. Marcus's is (released − λ)²/4λ, for the mean relaxation energy λ, where the two are within twofold. A capture is inverted if it releases more than the final charge's relaxation energy. Light's energies are vertical ones, between the level and that band's edge. They're given where they lie in the gap and both charges keep the carrier on the defect, and don't show that it glows. A width is at half height, for a Gaussian. It takes one vibration along the line for all those in the cell, and so is narrower than they would give wherever soft and stiff ones both take part. A cross-section is for direct capture by many phonons alone, into one final structure, and is the coefficient over √(3kT/m), with the density-of-states mass. It leaves out capture through excited or hydrogen-like states, other vibrations, Auger capture and light, so a real one can be far larger. The carrier is taken to be in its band, though many oxides trap holes by themselves. A host's atom between the sites, with an empty site beside it, has sometimes just swung aside by about 1 Å, with its bonds whole. A small v is a vacancy.", "notes_with_values_in_HSE06_unless_they_name_another_method": ["In this host HSE06 traps a hole with no defect, about 0.11 eV from its band's edge. So a defect binds one only by as much as its level is deeper than that.", "Some of these results are doubtful; see the notes after them."], "band_gap_eV": {"HSE06": 5.72, "DD-r²SCAN": 6.58, "HISS": 6.58, "r²SCAN": 4.59}, "level_above_valence_band_eV": {"HSE06": 0.26, "DD-r²SCAN": 0.73, "HISS": 0.69, "r²SCAN": -0.26}, "distance_between_the_minima_u½Å": {"HSE06": 2.98, "DD-r²SCAN": 3.2, "HISS": 3.35, "r²SCAN": 1.42}, "longest_move_of_an_atom_Å": {"HSE06": 0.12, "DD-r²SCAN": 0.13, "HISS": 0.14, "r²SCAN": 0.07}, "part_of_each_relaxation_energy_from_ions_beyond_the_cell_eV": 0.28, "states": [{"charge": 2, "net_spin_μB": 2, "structure_in_HSE06": "One Lu lies on a 7-fold site of Hf, with 7 O at 2.20 to 2.29 Å. One Sc lies on a 7-fold site of Hf, with 7 O at 2.05 to 2.24 Å. Those two atoms are 3.44 Å apart. Of the host's other atoms, these have drawn together: O–O from 2.79 to 1.44 Å. Of the host's other atoms, these have drawn apart: Hf–O from 2.14 to 3.07 Å.", "relaxation_is_a_rough_one_from_an_extended_curve_in": "HSE06, DD-r²SCAN, HISS and r²SCAN", "relaxation_energy_eV": {"HSE06": 0.97, "DD-r²SCAN": 1.04, "HISS": 1.3, "r²SCAN": 0.39}, "phonon_energy_meV": {"HSE06": 26, "DD-r²SCAN": 27, "HISS": 28, "r²SCAN": 17}, "Huang_Rhys_factor": {"HSE06": 30.0, "DD-r²SCAN": 31.0, "HISS": 39.0, "r²SCAN": 9.5}}, {"charge": 1, "net_spin_μB": 1, "structure_in_HSE06": "One Lu lies on a 7-fold site of Hf, with 8 O at 2.15 to 3.03 Å. One Sc lies on a 7-fold site of Hf, with 7 O at 2.05 to 2.25 Å. Those two atoms are 3.48 Å apart. Of the host's other atoms, these have drawn together: O–O from 2.79 to 1.45 Å. Of the host's other atoms, these have drawn apart: Hf–O from 2.14 to 3.10 Å.", "relaxation_energy_eV": {"HSE06": 1.23, "DD-r²SCAN": 1.36, "HISS": 1.46, "r²SCAN": 0.43}, "phonon_energy_meV": {"HSE06": 31, "DD-r²SCAN": 31, "HISS": 31, "r²SCAN": 25}, "Huang_Rhys_factor": {"HSE06": 34.0, "DD-r²SCAN": 38.0, "HISS": 42.0, "r²SCAN": 9.1}}], "electron_capture": {"reaction": "Lu_Hf–Sc_Hf(+2) + e⁻ → Lu_Hf–Sc_Hf(+1)", "centre": "attractive", "energy_released_eV": {"HSE06": 5.46, "DD-r²SCAN": 5.85, "HISS": 5.88, "r²SCAN": 4.84}, "barrier_rests_on_an_extended_curve_in": "HSE06, DD-r²SCAN, HISS and r²SCAN", "barrier_on_the_curves_eV": {"HSE06": "over 2.5", "DD-r²SCAN": "over 2.5", "HISS": "over 2.5", "r²SCAN": "over 2.5"}, "Marcus's_barrier_eV": {"HSE06": "over 2.5", "DD-r²SCAN": "over 2.5", "HISS": "over 2.5", "r²SCAN": "over 2.5"}, "emitted_light_eV": {"HSE06": 4.23, "DD-r²SCAN": 4.49, "HISS": 4.42, "r²SCAN": 4.42}, "its_width_at_0_K_eV": {"HSE06": 0.55, "DD-r²SCAN": 0.56, "HISS": 0.56, "r²SCAN": 0.4}, "doubts_on_the_cross_section": "In HSE06 the capture releases over three times its relaxation energy, where one vibration gives far too little, and other routes usually take over. An attractive centre often captures much faster through its hydrogen-like states.", "direct_multiphonon_cross_section_at_300_K_cm²": {"HSE06": "under 1e-24", "DD-r²SCAN": "under 1e-24", "HISS": "under 1e-24", "r²SCAN": "under 1e-24"}, "in_HSE06": {"coupling_eV_per_u½Å": 0.012, "coupling_taken_at": "Lu_Hf–Sc_Hf(+2)", "Sommerfeld_factor_at_300_K": 21.0}}, "hole_capture": {"reaction": "Lu_Hf–Sc_Hf(+1) + h⁺ → Lu_Hf–Sc_Hf(+2)", "centre": "repulsive", "energy_released_eV": {"HSE06": 0.26, "DD-r²SCAN": 0.73, "HISS": 0.69, "r²SCAN": -0.26}, "barrier_rests_on_an_extended_curve_in": "HSE06, DD-r²SCAN, HISS and r²SCAN", "barrier_on_the_curves_eV": {"DD-r²SCAN": 0.03, "HISS": 0.08}, "Marcus's_barrier_eV": {"HSE06": 0.16, "DD-r²SCAN": 0.05, "HISS": 0.09, "r²SCAN": 0.27}, "absorbed_light_that_frees_the_carrier_eV": {"HSE06": 1.49, "DD-r²SCAN": 2.09, "HISS": 2.15, "r²SCAN": 0.17}, "direct_multiphonon_cross_section_at_300_K_cm²": {"HSE06": 8.3e-19, "DD-r²SCAN": 7.8e-17, "HISS": 1e-17}, "its_range_among_the_hybrids_in_decades": 2.0, "in_HSE06": {"coupling_eV_per_u½Å": 0.062, "coupling_taken_at": "Lu_Hf–Sc_Hf(+2)", "Sommerfeld_factor_at_300_K": 0.0014, "coefficient_at_300_K_cm³_per_s": 5.5e-12, "cross_section_cm²": {"150 K": 1e-20, "450 K": 6.6e-18}, "its_activation_energy_near_300_K_eV": 0.15}}, "agreement_between_methods": {"the_level_lies": {"in the gap's lower half": "HSE06, DD-r²SCAN and HISS", "outside the gap": "r²SCAN"}, "the_lower_barrier_on_the_curves_is": {"the hole's": "HSE06, DD-r²SCAN, HISS and r²SCAN"}, "the_electron's_capture_is": {"inverted": "HSE06, DD-r²SCAN, HISS and r²SCAN"}, "the_hole's_capture_is": {"not inverted": "HSE06, DD-r²SCAN, HISS and r²SCAN"}, "range_of_λ_among_the_hybrids_as_percent_of_its_mean": 23}, "atoms_in_HSE06": {"orbital_that_takes_the_carrier": "By Löwdin's projections at x = 0.5 and one k-point, which can make like atoms differ, it has 50% on O7 (mostly p), 10% on O14 (mostly p), 7% on O15 (mostly p) and 6% on O16 (mostly p), and 8% on the half of the atoms that is furthest from the defect.", "bonds_and_near_distances_that_change_most_Å_from_+2_to_+1": ["Hf3–O7 2.127 → 1.979", "Hf2–O7 2.207 → 2.078", "O17–Hf3 2.136 → 2.262", "O14–Hf4 2.201 → 2.123", "Hf1–O12 2.325 → 2.247", "O13–Lu1 3.106 → 3.028"], "columns": "atom | place at x = 0, in Å from the defect's middle | move to x = 1, in Å | moments at x = 0 and 1, in μB | Bader charges likewise", "nearest_atoms": ["Lu1 | -0.77 -0.14 -1.53 | -0.10 0.05 0.00 | 0.01 0.00 | 2.24 2.25", "Sc1 | 0.77 0.14 1.53 | 0.00 0.00 -0.01 | 0.00 0.00 | 2.19 2.19", "O1 | 2.54 -0.86 1.76 | 0.00 0.00 0.01 | 0.03 0.03 | -1.34 -1.34", "O2 | 1.58 0.94 3.33 | 0.00 0.00 0.00 | 0.03 0.03 | -1.34 -1.34", "O3 | 0.17 -1.37 0.08 | -0.01 0.01 0.00 | 0.00 0.00 | -1.41 -1.41", "O4 | 2.15 1.66 0.76 | 0.00 0.00 -0.01 | 0.78 0.78 | -0.83 -0.84", "O5 | 0.73 -1.34 -2.60 | -0.03 0.02 0.01 | 0.00 0.00 | -1.41 -1.41", "O6 | -0.16 1.38 -0.07 | -0.01 0.01 0.00 | 0.02 0.02 | -1.40 -1.40", "O7 | -2.59 1.04 -1.92 | -0.10 -0.06 0.01 | 0.71 0.00 | -0.89 -1.36", "O8 | -0.80 1.35 2.51 | 0.00 -0.01 0.01 | 0.00 0.00 | -1.40 -1.41", "O9 | -1.78 -1.00 -3.32 | 0.00 0.00 -0.02 | 0.01 0.00 | -1.37 -1.37", "O10 | 0.23 1.42 -2.79 | -0.01 0.01 0.00 | 0.01 0.00 | -1.40 -1.40", "O11 | -0.47 -1.33 2.69 | 0.00 -0.01 0.00 | 0.00 0.00 | -1.41 -1.41", "O12 | -2.46 -1.25 -0.46 | 0.03 -0.11 0.00 | 0.04 0.00 | -0.73 -0.75", "O13 | -2.53 -0.85 0.92 | 0.01 0.00 -0.03 | 0.01 0.00 | -0.73 -0.74", "Hf1 | -1.26 -2.52 1.07 | 0.00 0.00 0.00 | 0.00 0.00 | 2.75 2.74", "Hf2 | -3.42 0.17 -3.77 | 0.03 0.06 0.06 | 0.00 0.00 | 2.78 2.78", "O14 | -2.19 1.68 -4.40 | 0.02 0.00 -0.10 | 0.10 0.00 | -1.32 -1.36", "O15 | -3.10 1.74 0.70 | -0.01 0.04 0.07 | 0.05 0.00 | -1.33 -1.35", "O16 | -2.11 3.48 -0.86 | 0.01 0.03 0.03 | 0.04 0.00 | -1.34 -1.36", "Hf3 | -3.89 2.51 -1.09 | 0.08 -0.08 -0.04 | 0.00 0.00 | 2.78 2.76", "Hf4 | -2.97 2.39 -6.33 | 0.01 -0.01 -0.01 | 0.00 0.00 | 2.78 2.77", "O17 | -4.92 3.97 0.08 | -0.01 0.01 0.00 | 0.00 0.00 | -1.41 -1.41"]}, "curves_in_HSE06": {"columns": "x | Q in u½Å | the cell's energy in eV above its own minimum, of Lu_Hf–Sc_Hf(+2) | of Lu_Hf–Sc_Hf(+1). Brackets mark a point that the curve leaves out, as one charge's electrons are changing their state there or before it, and a dash one that wasn't obtained.", "points": ["-1.80 | -5.37 | 2.597 | –", "-1.33 | -3.96 | 1.402 | –", "-0.88 | -2.63 | 0.607 | –", "-0.46 | -1.36 | 0.158 | (1.363)", "0.00 | 0.00 | 0.000 | 0.945", "0.25 | 0.74 | 0.043 | 0.540", "0.50 | 1.49 | 0.160 | 0.244", "0.75 | 2.23 | (0.311) | 0.062", "1.00 | 2.98 | (0.413) | 0.000", "1.38 | 4.10 | (0.564) | 0.147", "1.76 | 5.23 | (1.000) | 0.610", "2.14 | 6.36 | – | 1.411", "2.53 | 7.52 | – | 2.612"]}, "host_crystal": {"primitive_cell_Å": ["5.1136 0.0000 -0.0068", "0.0000 5.1816 0.0000", "-0.8647 0.0000 5.2237"], "supercell_matrix": [[-1, 2, -1], [1, 2, 1], [2, -1, -1]], "nearest_image_Å": 12.4, "means_over_directions_in_r²SCAN": {"optical_permittivity": 4.55, "static_permittivity": 17.6, "mean_longitudinal_optical_phonon_meV": 83}, "masses_of_one_band_and_valley_in_HSE06": {"electron": {"density_of_states": 1.6, "harmonic_mean": 1.3}, "hole": {"density_of_states": 3.1, "harmonic_mean": 2.7}}}, "notes_on_the_results": {"notes_with_values_in_HSE06_unless_they_name_another_method": ["The search for starts, in HSE06 or r²SCAN, met a state well under its own lowest Lu_Hf–Sc_Hf(+2), at this charge or another, in which the host had rearranged further or another defect had formed. That state wasn't taken as a start.", "The search for starts, in HSE06 or r²SCAN, met a state well under its own lowest Lu_Hf–Sc_Hf(+1), at this charge or another, in which the host had rearranged further or another defect had formed. That state wasn't taken as a start.", "In r²SCAN the level lies outside the gap, so one of the two charges would give up its carrier to a band.", "With no defect, this host traps two holes in HSE06 as an O–O bond, and this level is little deeper than that, if at all. "]}, "run_times": ["HSE06 relaxation and search for lower electronic states in our DFT code, 3 runs (144 atoms): 39 to 46 s each on one H100.", "HSE06 in our DFT code: both charges' relaxations, the points of both curves, and the searches for lower electronic states (144 atoms): 335 s on one H100.", "HSE06 relaxation of the perfect supercell, and band edges in the primitive cell, in our DFT code (144 atoms): 19 s on one H200.", "HSE06 electron–phonon couplings with the band edges in our DFT code (144 atoms): 142 s on one H100.", "DD-r²SCAN in our DFT code: both charges' relaxations, the points of both curves, and the searches for lower electronic states (144 atoms): 444 s on one H100.", "DD-r²SCAN relaxation of the perfect supercell, and band edges in the primitive cell, in our DFT code (144 atoms): 17 s on one H200.", "HISS in our DFT code: both charges' relaxations, the points of both curves, and the searches for lower electronic states (144 atoms): 407 s on one H100.", "HISS relaxation of the perfect supercell, and band edges in the primitive cell, in our DFT code (144 atoms): 49 s on one H200.", "r²SCAN in our DFT code: both charges' relaxations, the points of both curves, and the searches for lower electronic states (144 atoms): 2,380 s on 32 vCPUs (AMD EPYC 9755).", "r²SCAN relaxation of the perfect supercell, and band edges in the primitive cell, in our DFT code (144 atoms): 20 s on 32 vCPUs (AMD EPYC)."]}